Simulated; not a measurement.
{"what": "the F 1s, Si 2p and O 1s XPS lines at a defect", "defect": "a dangling bond on Si, backed by three O", "passivant": "F", "place": "3.8 Å into the amorphous SiO₂ from interface 1, Si(001) under SiO₂", "stack": "SiO₂ on Si(001) (model 4)", "series": ["XPS lines: F on the dangling bonds in a stack of SiO₂ on Si(001) (model 4)"], "model": "The clean cell has 280 atoms and is 11.5 × 11.5 Å in the plane. It repeats 18 Å of Si and 16 Å of amorphous SiO₂, with no vacuum. In the plane the Si has r²SCAN's lattice constant (a = 5.444 Å). The film is one small, fully bonded network of about 2.2 g/cm³, which stands in for the glass. The channel's atoms with one, two and three bonds to O number 1, 5 and 6 at interface 1, and 3, 2 and 6 at interface 2. The cell is one of 48 networks that were annealed by switching bonds under a model of springs, with six H atoms on chosen sorts of site. The learned potential PET-MAD relaxed the lowest, and r²SCAN chose among eight for a low energy, a clean gap, a small field in the channel and a usual density. The cell was aged until 47 anneals and pushes with PET-MAD proposed nothing that r²SCAN put 0.01 eV lower. r²SCAN then relaxed its atoms and its period. A real interface has many local structures, and this is only one.", "method": "XPS binding energies by ΔSCF in VASP 6.6.1, with plane waves to 420 eV and PAW potentials, in the screened hybrid HSE06, the meta-GGA r²SCAN and the GGA PBEsol, each self-consistent. A binding energy is the total energy with one core electron taken from one atom, less the ground state's, with the atoms held. The valence electrons relax about the hole. The hole is spherical and has no spin, and the other core electrons are frozen, so there are no multiplets, spin–orbit splittings, satellites or widths. The structures were relaxed beforehand in our DFT code's HSE06. The runs have the one k-point (¼, ¼, ¼). The electron leaves the cell, and the hole's periodic images are removed by this study's own solution of Komsa and Pasquarello's model, with the layers' calculated optical permittivities. That leaves a lone hole at its nearest interface, with the thick layer on each side going on for ever, and with any layer of under 8.5 Å between them as it is. No layer has free carriers. The defect has the lowest form that a search found near its site, from starts that were built by rule or proposed by learned potentials. It's named as it was built, and its bonds show what it became. Only a few of the added and near atoms have a hole. Most near ones were picked for a bond to an added atom or for the largest change of their potential in our DFT code, so they aren't typical. Each charge has the spin that a search for lower electronic states found in our DFT code, and keeps it with the hole. Of the charges that stayed at the defect, those given are up to three that HSE06 has lowest as the Fermi level crosses the gap of Si, with the one at its top, and the neutral one of a bare O vacancy. None under −4 was tried, and those over +4 only for some impurities and added protons. The defect's own images are removed by that model too, with static permittivities, and its cell is lined up with the clean stack at the far atoms. The PAW files are F, H, O and Si_GW. VASP's warning from BRMIX comes once, as a charged cell's run starts from neutral atoms' densities, and is harmless there. Where mixing didn't settle, a run went on by direct minimisation, and any error from FEXCP is that first try's.", "known_errors": "Against measurements, this study's HSE06 values (r²SCAN's at metals) were off on average by 0.32 eV (28.4%) in 55 shifts of atoms at interfaces or defects (with the right sign in 50 of the 51 of 0.3 eV or more), 0.33 eV (12.1%) in 16 shifts between layers (with the right sign in 16 of the 16 of 0.3 eV or more) and 0.42 eV (42% of a typical shift of 1 eV) in 38 lines counted from another element's or from a metal's Fermi level. Our marks are 25% with nine right signs in ten for each of the first two groups, and 0.5 eV for the third. By those, the first misses. Without GeO₂'s values, whose miss led us to change Ge's PAW file, the first group was 0.29 eV (26.6%) off, and the first misses. 49 more measured values have no calculated one. A measured peak's assignment to a bonding is itself often inferred, and some were measured on another shell, as Ga's and Ge's 3d. Of the shifts in the first two groups, Si's 36 were 0.20 eV (10.8%) off; O's 12 were 0.50 eV (32.1%) off. As a test of the frozen core, HSE06's shifts between gas molecules were set against all-electron ΔSCF in PySCF: F 1s was, on average over 9 shifts, 0.05 eV (3%) off, mostly too large; Si 2p was, on average over 5 shifts, 0.26 eV (12%) too large; O 1s was, on average over 15 shifts, 0.02 eV (1%) off. In r²SCAN, a cell of twice the area moved six shifts in three clean stacks by up to 0.04 eV (4% of a shift of 1 eV), and a 4 × 4 mesh of k-points by up to 0.01. A shift between two layers includes this model's interface dipole. Its error can only be judged from the band offsets, which have the functional's own error too. In our DFT code's HSE06 its barrier for holes from Si into amorphous SiO₂, as a mean over its interfaces, is 0.81 eV (18%) under the median of 4 laboratories' measurements. Over this study's defects the size checks average 0.02, 0.03 and 0.07 eV at charges 0, ±1 and ±2 (about 9, 3 and 6% of the initial-state changes), though far-reaching forms have none. At ±3 and ±4, where few have one, the correction for the defect's images averages 0.4 eV (25%). No higher charge has one, so those are the least sure. ", "conventions": "A shift is positive where the binding energy is higher, and counts from a layer's mean line in the clean stack: Si 2p from that of the Si and O 1s from that of the amorphous SiO₂. A mean line is that of the layer's regular inner atoms, with their mean initial state and the mean screening of up to three of them. A shift's initial-state part is that of the core's Kohn–Sham level in the ground state, and its final-state part is the rest, which comes from how the hole is screened. Each binding energy is calculated as a difference from the same line in a gas, and put on an absolute scale by the measured F 1s at 694.23 eV in HF (as given in Huang, J. Chem. Theory Comput., 20, 7990, 2024), Si 2p at 107.3 eV in SiH₄ (as given in Ozaki, arXiv:1607.05544, 2016) and O 1s at 539.9 eV in H₂O (as given in Huang, J. Chem. Theory Comput., 20, 7990, 2024). A shift uses no measured value. The valence edge of Si is its bulk's, at the layer's middle in the clean stack, in each functional's own bands, and a crystal's includes spin–orbit coupling. Its distance from this cell's last filled level is our DFT code's, with r²SCAN's for PBEsol. A measurement from the Fermi level is higher by that level's height over the edge. An IAO charge is an atom's charge in our DFT code's intrinsic atomic orbitals, in HSE06, without the hole. Atoms keep their numbers in the clean stack. A depth counts from the plane that divides two layers, which an interface's own atoms can lie on either side of. Both interfaces are Si(001) under SiO₂. Added atoms follow the last. A change is an atom's binding energy with the defect, less its own in the clean stack. Places in Å count from the defect's centre, with z across the layers.", "mean_lines_of_the_clean_stack": [{"line": "Si 2p", "layer": "Si", "inner_atoms": 81, "of_which_a_hole_counts_in_the_mean": 1, "shift_eV": "the zero", "Si 2p binding energy from the valence edge of Si, eV": {"HSE06": 99.18, "r²SCAN": 99.32, "PBEsol": 99.65}, "standard_deviation_of_their_initial_state_shifts_in_PBEsol_eV": 0.1, "slope_of_the_layer's_initial_state_shifts_along_z_in_PBEsol_eV_per_nm": 0.07, "part of the line that is screening by the other layers, in the continuum model, eV": 0.02}, {"line": "Si 2p", "layer": "amorphous SiO₂", "inner_atoms": 27, "of_which_a_hole_counts_in_the_mean": 3, "shift_eV": {"HSE06": 4.06, "r²SCAN": 4.19, "PBEsol": 3.8}, "Si 2p binding energy from the valence edge of Si, eV": {"HSE06": 103.25, "r²SCAN": 103.51, "PBEsol": 103.45}, "standard_deviation_of_their_initial_state_shifts_in_PBEsol_eV": 0.15, "slope_of_the_layer's_initial_state_shifts_along_z_in_PBEsol_eV_per_nm": 0.17, "part of the line that is screening by the other layers, in the continuum model, eV": -0.18}, {"line": "O 1s", "layer": "amorphous SiO₂", "inner_atoms": 60, "of_which_a_hole_counts_in_the_mean": 3, "shift_eV": "the zero", "O 1s binding energy from the valence edge of Si, eV": {"HSE06": 532.27, "r²SCAN": 532.61, "PBEsol": 532.78}, "standard_deviation_of_their_initial_state_shifts_in_PBEsol_eV": 0.14, "slope_of_the_layer's_initial_state_shifts_along_z_in_PBEsol_eV_per_nm": 0.17, "part of the line that is screening by the other layers, in the continuum model, eV": -0.17}], "the_same_atoms_in_the_clean_stack": [{"atom": "Si123", "place": "3.8 Å into the amorphous SiO₂ from interface 1", "bonds_angstrom": {"H124": 1.461, "O197": 1.631, "O191": 1.638, "O270": 1.656}, "iao_charge": 1.55, "Si 2p shift, eV": {"HSE06": 3.3, "r²SCAN": 3.43, "PBEsol": 3.09}, "parts_of_PBEsol's_shift_eV": {"initial_state": 0.84, "final_state": 2.25}}, {"atom": "O270", "place": "2.4 Å into the amorphous SiO₂ from interface 1", "bonds_angstrom": {"Si141": 1.622, "Si123": 1.656}, "bond_angles_degrees": [128], "iao_charge": -0.92, "O 1s shift, eV": {"HSE06": -0.43, "r²SCAN": -0.43, "PBEsol": -0.43}, "parts_of_PBEsol's_shift_eV": {"initial_state": -0.13, "final_state": -0.3}}], "with_the_defect": [{"charge": "0", "net_spin_moment_mu_B": 0, "Fermi levels at which our DFT code's HSE06 has it lowest of the charges that stayed at the defect, in eV over the valence edge of Si where that layer comes nearest, in a gap of 1.13 eV": [0.0, 1.13], "place": "4.0 Å into the amorphous SiO₂ from interface 1", "new_bonds_angstrom": {"Si123–F281": 1.57}, "atoms_with_a_hole": [{"atom": "F281", "which": "added", "place": "4.2 Å into the amorphous SiO₂ from interface 1", "bonds_angstrom": {"Si123": 1.568}, "iao_charge": -0.53, "F 1s binding energy from the valence edge of Si, eV": {"HSE06": 686.17, "r²SCAN": 686.54, "PBEsol": 686.65}}, {"atom": "Si123", "which": "bonded to the added F", "place": "3.8 Å into the amorphous SiO₂ from interface 1", "bonds_angstrom": {"F281": 1.568, "O197": 1.617, "O191": 1.624, "O270": 1.638}, "iao_charge": 1.9, "Si 2p shift, eV": {"HSE06": 4.23, "r²SCAN": 4.35, "PBEsol": 3.94}, "parts_of_PBEsol's_shift_eV": {"initial_state": 1.49, "final_state": 2.45}, "change_eV": {"HSE06": 0.93, "r²SCAN": 0.92, "PBEsol": 0.85}, "parts_of_PBEsol's_change_eV": {"initial_state": 0.66, "final_state": 0.19}}, {"atom": "O270", "which": "2.0 Å from the defect's centre", "place": "2.4 Å into the amorphous SiO₂ from interface 1", "bonds_angstrom": {"Si141": 1.628, "Si123": 1.638}, "bond_angles_degrees": [130], "iao_charge": -0.92, "O 1s shift, eV": {"HSE06": -0.12, "r²SCAN": -0.14, "PBEsol": -0.15}, "parts_of_PBEsol's_shift_eV": {"initial_state": 0.05, "final_state": -0.2}, "change_eV": {"HSE06": 0.31, "r²SCAN": 0.29, "PBEsol": 0.28}, "parts_of_PBEsol's_change_eV": {"initial_state": 0.18, "final_state": 0.1}}], "near_atoms_angstrom": {"F281": [0.72, -0.22, 0.21], "Si123": [-0.72, 0.22, -0.21], "O191": [-1.58, -1.16, -0.3], "O197": [-1.28, 1.21, 0.94], "O270": [-0.68, 1.02, -1.63], "O245": [1.74, 1.71, -1.75], "Si141": [0.28, 2.25, -2.12], "Si5": [-2.93, -1.55, -1.11], "Si110": [-2.4, 2.37, 1.13], "O188": [1.01, -0.74, 3.41], "O190": [-3.39, -0.1, -1.68], "O209": [3.72, 0.72, -0.3], "O264": [-0.18, 3.58, -1.33], "O252": [2.87, -1.97, 1.91], "Si131": [3.26, 1.87, -1.34], "O243": [-3.3, 2.27, -0.23], "O125": [0.89, 1.85, 3.45], "Si3": [1.81, -2.11, 3.11], "Si7": [-4.16, 1.2, -1.11]}, "PBEsol's initial-state changes of the near atoms' lines, with no hole, eV": {"Si123 2p": 0.66, "O191 1s": 0.15, "O197 1s": 0.16, "O270 1s": 0.18, "O245 1s": -0.03, "Si141 2p": 0.07, "Si5 2p": 0.08, "Si110 2p": 0.08, "O188 1s": -0.06, "O190 1s": 0.07, "O209 1s": -0.05, "O264 1s": 0.04, "O252 1s": -0.07, "Si131 2p": -0.03, "O243 1s": 0.06, "O125 1s": -0.03, "Si3 2p": -0.04, "Si7 2p": 0.04}}], "agreement_of_the_functionals_on_the_changes": {"margin": 0.1, "all methods": {"on_each_atom's_sign": {"agree": 2, "disagree": 0}, "on_each_pair's_order": {"agree": 1, "disagree": 0}}, "r²SCAN against HSE06": {"on_each_atom's_sign": {"agree": 2, "disagree": 0}, "on_each_pair's_order": {"agree": 1, "disagree": 0}, "mean_difference": -0.015, "mean_absolute_difference_as_percent_of_the_mean_size": 2.4, "mean_absolute_difference_in_changes_between_atoms_as_percent_of_their_mean_size": 1.6}, "PBEsol against HSE06": {"on_each_atom's_sign": {"agree": 2, "disagree": 0}, "on_each_pair's_order": {"agree": 1, "disagree": 0}, "mean_difference": -0.055, "mean_absolute_difference_as_percent_of_the_mean_size": 8.9, "mean_absolute_difference_in_changes_between_atoms_as_percent_of_their_mean_size": 8.1}}, "median minutes for one hole on 32 CPUs, with each functional starting from the last one's orbitals": {"PBEsol": 4.5, "r²SCAN": 5.7, "HSE06": 23.1}, "run_times": ["single points of the ground state in VASP, in PBEsol, then r²SCAN, then HSE06, 2 runs (280 atoms): 2,035 to 2,875 s each on 32 vCPUs (AMD EPYC).", "single points with a core hole in VASP, in PBEsol, then r²SCAN, then HSE06, 12 runs (280 atoms): 1,520 to 4,788 s each on 32 vCPUs (AMD EPYC, Intel Xeon)."]}